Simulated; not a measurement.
{"material": "amorphous SiO₂/largely crystalline HfO₂ with an oxide layer of 50% In and 50% Nb", "family": "dipole layers between amorphous silica and largely crystalline hafnia", "design": {"dopant": "Nb", "codopant": "In", "share": 50}, "added_cations_1e14_per_cm2": {"In": 3.63, "Nb": 3.63}, "method": "Learned potentials made this structure. NEP89 quenched the two films, and PET-MAD relaxed them, and then, with every mass set to 25 u, melted the middle of the stack at 5000 K, held it at 3200 K for 4.5 ps, cooled it to 1400 K in 9 ps and then to 100 K, and relaxed it. r²SCAN at 500 eV (PAW, Γ point, dipole correction) then relaxed it for up to 12 steps, towards 0.12 eV/Å. Atoms tagged 0 stayed where the potentials put them, and those tagged 2 moved as one body. The undoped stacks' and crystalline oxides' values were calculated beforehand in the DFT code, with the same PAW files. A threshold shift is the vacuum step of a blank, which is the same stack with a layer of HfO₂, less this stack's.", "check_against_measurements": "This method missed its check: for six elements, differences between mean shifts were 0.32 V off, where 0.25 was allowed and predicting no change gives 0.44. That supports a large change's direction, and not its size. The other quantities are unchecked. No measured shift was compared for In. No measured shift was compared for Nb.", "limits": "There is no silicon channel, gate metal or fixed charge, and the layer was put at the interface by hand. The potentials have no explicit long-range electrostatics. PET-MAD's energies favour large dipoles more than r²SCAN's do, so it probably exaggerates differences between layers. The slab's free faces can set its gap. The melt's height is fixed by an assumed volume for each oxide, which the added thickness mostly repeats.", "note": "This is one small glass. Its step scatters from glass to glass by 0.6 to 1.2 V, depending on the layer, so only the mean of many is a prediction. A state's shares are as the DFT code divides it among the atoms, and another division would give other shares.", "zero_of_the_shifts": "The blank only adds HfO₂ to HfO₂, which should shift nothing, yet its vacuum step lies 0.26 ± 0.05 V from that of the stack with no layer, for an unknown cause. So the zero of these shifts is unsure by about that much, and those from the blank were mostly more negative than the measured ones. This layer's mean shift is negative from the blank and positive from the stack with no layer, so the calculation doesn't show which way it moves a threshold.", "threshold_shift_of_all_cells_V": {"mean": -0.036, "standard_error": 0.068, "cells": 126, "mean_from_the_stack_with_no_layer": 0.229}, "r2SCAN": {"vacuum_step_hafnia_less_silica_eV": -2.082, "slab_gap_eV": 3.356, "highest_filled_state_shares": {"Si": 0.03, "O": 0.95, "Hf": 0.0, "Nb": 0.0, "In": 0.01}, "lowest_empty_state_shares": {"Si": 0.0, "O": 0.32, "Hf": 0.02, "Nb": 0.65, "In": 0.01}, "threshold_shift_V": 0.25, "largest_force_left_eV_per_angstrom": 0.084, "dopants": {"In": {"effective_coordination_number": 4.52, "oxygen_bond_angstrom": 2.111, "share_of_its_oxygens_on_Si": 0.41, "share_of_its_oxygens_on_Hf": 0.41}, "Nb": {"effective_coordination_number": 4.16, "oxygen_bond_angstrom": 1.897, "share_of_its_oxygens_on_Si": 0.12, "share_of_its_oxygens_on_Hf": 0.47}}, "Si_O_Si_bridges": 44, "oxygens_on_one_Si": 8, "O_O_bonds": 0}, "structure_from_the_learned_potentials": {"cell_angstrom": [10.5, 10.5, 30.0], "elements": "Si O O O O Si O Si O O O O O O O O Si O O O O Si Si O Si Si Si Si O O O O O O O O O Si O O O Si Si O O O Si O Si Si Si Si O O Si O O O O O O O Si Si O O Si Si O Si O O Hf O O O Hf O O Hf O Hf Hf Hf O O O Hf Hf Hf O O O O O O O O O O O Hf O Hf Hf O O O Hf Hf O Hf O Hf O O O O O Hf Hf O O O O O Hf O O O O Hf Hf O Hf O O O O O O O Hf Hf Nb O In In O O O O Nb O O O Nb O O O In In O Nb O O O O", "tags": "111110011001101000000000011101110111111111001001100110110110101100000001212111111121211212121212122122221121111111212222212221112212211122221222111111111111111111111111", "positions_angstrom": [[0.926, 8.979, 12.418], [6.736, 6.703, 12.053], [8.173, 1.169, 11.814], [1.028, 7.915, 11.199], [4.217, 0.13, 10.74], [8.188, 0.898, 7.098], [1.486, 5.811, 5.449], [2.724, 0.243, 11.33], [3.42, 4.337, 19.026], [5.612, 6.841, 7.446], [10.018, 4.666, 8.708], [5.67, 4.356, 11.589], [8.897, 4.556, 18.716], [2.063, 1.444, 8.069], [8.791, 9.373, 10.563], [3.98, 1.221, 6.12], [5.26, 0.381, 6.691], [0.76, 6.857, 7.764], [5.217, 0.581, 8.292], [10.128, 4.132, 6.202], [8.543, 2.496, 7.425], [6.962, 6.324, 8.244], [1.515, 7.2, 6.358], [6.756, 0.891, 6.286], [4.861, 9.972, 9.4], [2.074, 6.642, 11.266], [9.467, 4.201, 12.628], [7.557, 1.91, 13.15], [9.312, 0.175, 6.124], [2.399, 9.7, 12.552], [8.411, 4.637, 11.449], [3.612, 7.032, 11.341], [3.102, 7.544, 6.572], [10.387, 10.215, 12.276], [3.428, 3.593, 12.874], [0.605, 8.028, 13.724], [6.244, 9.376, 9.99], [1.929, 2.893, 12.811], [1.835, 10.322, 10.057], [10.189, 1.148, 9.945], [6.674, 5.542, 9.613], [5.055, 3.801, 12.98], [1.259, 4.335, 6.162], [4.125, 8.691, 8.707], [1.64, 5.693, 10.019], [7.865, 5.227, 7.379], [2.407, 1.551, 6.439], [8.034, 8.503, 14.965], [0.609, 6.362, 13.793], [0.943, 5.465, 8.586], [9.067, 4.085, 7.457], [7.712, 9.158, 9.386], [6.01, 2.448, 13.186], [0.387, 9.993, 7.988], [9.375, 0.279, 11.124], [2.246, 1.71, 11.758], [1.448, 0.438, 5.743], [8.615, 3.096, 13.496], [1.628, 2.369, 14.304], [7.754, 7.709, 8.677], [0.475, 3.566, 12.304], [8.077, 10.421, 8.443], [6.915, 5.357, 11.209], [0.825, 2.206, 15.698], [0.643, 8.482, 5.806], [5.111, 9.277, 6.367], [0.287, 9.986, 6.365], [4.492, 8.036, 7.25], [2.027, 2.975, 5.705], [0.948, 0.635, 8.989], [1.867, 4.512, 7.666], [1.834, 2.55, 16.913], [8.504, 9.722, 23.012], [10.072, 3.288, 15.867], [4.623, 9.715, 24.498], [8.529, 1.042, 19.173], [10.134, 1.001, 20.403], [5.63, 9.076, 13.562], [0.323, 8.601, 16.316], [2.465, 6.264, 19.095], [3.838, 7.078, 14.746], [4.882, 8.132, 20.487], [0.669, 0.96, 24.109], [2.105, 9.667, 19.14], [7.389, 0.973, 22.729], [8.814, 6.272, 20.765], [1.008, 6.089, 15.344], [5.921, 0.968, 24.123], [7.521, 6.217, 18.511], [3.261, 6.206, 23.018], [6.063, 9.817, 20.78], [1.814, 9.708, 24.537], [5.983, 2.502, 20.31], [4.624, 6.209, 24.5], [6.442, 4.815, 19.515], [1.816, 6.205, 24.537], [6.179, 5.99, 17.037], [7.069, 6.221, 24.551], [1.819, 2.706, 24.536], [0.98, 4.776, 18.555], [4.674, 4.465, 22.535], [0.672, 7.958, 24.114], [4.67, 0.963, 22.537], [0.671, 4.458, 24.113], [2.141, 2.664, 18.838], [3.451, 9.778, 20.852], [4.626, 2.717, 24.492], [7.358, 2.626, 17.274], [7.589, 2.968, 19.153], [10.182, 7.895, 20.393], [4.272, 3.889, 16.334], [4.793, 0.892, 20.382], [3.116, 6.321, 17.147], [10.184, 4.603, 20.375], [9.916, 0.972, 22.525], [3.498, 2.576, 20.875], [9.921, 7.966, 22.53], [4.674, 7.957, 22.54], [9.874, 9.721, 24.483], [5.92, 4.468, 24.125], [8.507, 6.221, 23.018], [6.463, 7.753, 19.331], [7.392, 7.969, 22.732], [7.069, 2.719, 24.545], [7.066, 9.719, 24.542], [8.763, 9.615, 20.86], [4.764, 4.232, 20.453], [1.098, 7.894, 18.815], [2.143, 0.958, 22.721], [9.875, 6.216, 24.491], [8.812, 2.882, 20.884], [8.505, 2.722, 23.014], [3.26, 9.709, 23.02], [0.743, 9.666, 20.667], [7.518, 9.695, 19.229], [8.066, 9.972, 17.087], [9.918, 4.47, 22.529], [2.147, 7.956, 22.728], [7.391, 4.475, 22.734], [2.143, 4.457, 22.723], [0.954, 6.208, 20.68], [9.877, 2.718, 24.485], [5.922, 7.965, 24.127], [3.259, 2.709, 23.015], [6.513, 9.686, 14.948], [8.867, 8.121, 18.675], [4.916, 7.086, 12.914], [10.377, 5.027, 16.817], [0.942, 0.848, 18.847], [8.849, 6.461, 16.814], [10.494, 0.825, 15.787], [7.623, 0.822, 14.409], [4.561, 10.454, 17.087], [3.593, 8.111, 19.022], [5.181, 0.747, 15.594], [5.537, 8.939, 16.485], [4.648, 5.529, 16.004], [5.826, 0.261, 18.533], [9.733, 5.562, 13.504], [5.266, 5.018, 14.077], [8.645, 1.493, 16.279], [2.288, 7.841, 15.911], [3.887, 6.204, 20.778], [9.093, 8.374, 16.563], [3.491, 0.965, 18.726], [2.815, 9.64, 16.968], [0.763, 2.827, 20.349], [1.704, 5.905, 12.699]]}, "structure_after_r2SCAN": {"cell_angstrom": [10.5, 10.5, 30.0], "elements": "Si O O O O Si O Si O O O O O O O O Si O O O O Si Si O Si Si Si Si O O O O O O O O O Si O O O Si Si O O O Si O Si Si Si Si O O Si O O O O O O O Si Si O O Si Si O Si O O Hf O O O Hf O O Hf O Hf Hf Hf O O O Hf Hf Hf O O O O O O O O O O O Hf O Hf Hf O O O Hf Hf O Hf O Hf O O O O O Hf Hf O O O O O Hf O O O O Hf Hf O Hf O O O O O O O Hf Hf Nb O In In O O O O Nb O O O Nb O O O In In O Nb O O O O", "tags": "111110011001101000000000011101110111111111001001100110110110101100000001212111111121211212121212122122221121111111212222212221112212211122221222111111111111111111111111", "positions_angstrom": [[0.949, 8.995, 12.378], [6.85, 6.689, 12.031], [8.202, 1.196, 11.738], [1.084, 7.937, 11.157], [4.23, 0.134, 10.736], [8.188, 0.898, 7.098], [1.486, 5.811, 5.449], [2.738, 0.249, 11.304], [3.722, 4.374, 18.934], [5.612, 6.841, 7.446], [10.018, 4.666, 8.708], [5.82, 4.317, 11.553], [9.206, 4.582, 18.588], [2.063, 1.444, 8.069], [8.804, 9.363, 10.552], [3.98, 1.221, 6.12], [5.26, 0.381, 6.691], [0.76, 6.857, 7.764], [5.217, 0.581, 8.292], [10.128, 4.132, 6.202], [8.543, 2.496, 7.425], [6.962, 6.324, 8.244], [1.515, 7.2, 6.358], [6.756, 0.891, 6.286], [4.861, 9.972, 9.4], [2.138, 6.674, 11.206], [9.573, 4.218, 12.594], [7.648, 1.925, 13.094], [9.312, 0.175, 6.124], [2.412, 9.727, 12.542], [8.542, 4.672, 11.406], [3.68, 7.062, 11.254], [3.102, 7.544, 6.572], [10.398, 10.223, 12.246], [3.543, 3.613, 12.766], [0.618, 8.03, 13.663], [6.247, 9.375, 9.99], [2.038, 2.925, 12.734], [1.836, 10.31, 10.049], [10.2, 1.162, 9.931], [6.714, 5.533, 9.607], [5.166, 3.784, 12.924], [1.259, 4.335, 6.162], [4.125, 8.691, 8.707], [1.664, 5.695, 10.005], [7.865, 5.227, 7.379], [2.407, 1.551, 6.439], [8.279, 8.521, 14.829], [0.716, 6.38, 13.746], [0.943, 5.465, 8.586], [9.067, 4.085, 7.457], [7.713, 9.157, 9.38], [6.097, 2.428, 13.168], [0.387, 9.993, 7.988], [9.391, 0.275, 11.086], [2.292, 1.733, 11.686], [1.448, 0.438, 5.743], [8.704, 3.112, 13.438], [1.807, 2.399, 14.232], [7.754, 7.709, 8.677], [0.576, 3.594, 12.264], [8.077, 10.421, 8.443], [7.033, 5.35, 11.18], [1.013, 2.226, 15.623], [0.643, 8.482, 5.806], [5.111, 9.277, 6.367], [0.287, 9.986, 6.365], [4.492, 8.036, 7.25], [2.027, 2.975, 5.705], [0.948, 0.635, 8.989], [1.867, 4.512, 7.666], [2.036, 2.59, 16.819], [8.854, 9.75, 22.89], [10.261, 3.304, 15.778], [4.973, 9.743, 24.376], [8.858, 1.069, 19.024], [10.446, 1.032, 20.279], [5.803, 9.069, 13.45], [0.578, 8.668, 16.244], [2.772, 6.288, 19.005], [4.025, 7.088, 14.659], [5.202, 8.166, 20.363], [1.019, 0.988, 23.987], [2.413, 9.696, 19.03], [7.739, 1.001, 22.607], [9.139, 6.294, 20.657], [1.207, 6.117, 15.271], [6.27, 0.996, 24.001], [7.786, 6.242, 18.372], [3.611, 6.234, 22.896], [6.391, 9.846, 20.678], [2.164, 9.736, 24.415], [6.295, 2.527, 20.172], [4.973, 6.237, 24.378], [6.758, 4.841, 19.405], [2.166, 6.233, 24.415], [6.428, 6.028, 16.931], [7.418, 6.249, 24.429], [2.168, 2.734, 24.414], [1.278, 4.81, 18.46], [5.023, 4.493, 22.413], [1.021, 7.986, 23.992], [5.019, 0.991, 22.415], [1.02, 4.486, 23.991], [2.449, 2.7, 18.72], [3.776, 9.807, 20.73], [4.976, 2.745, 24.37], [7.576, 2.649, 17.175], [7.897, 2.996, 19.035], [10.492, 7.93, 20.267], [4.527, 3.918, 16.343], [5.112, 0.916, 20.252], [3.358, 6.336, 17.048], [10.5, 4.634, 20.259], [10.266, 1.0, 22.403], [3.828, 2.6, 20.759], [10.27, 7.994, 22.408], [5.023, 7.985, 22.418], [10.223, 9.749, 24.361], [6.27, 4.496, 24.003], [8.856, 6.249, 22.896], [6.779, 7.784, 19.217], [7.741, 7.997, 22.61], [7.419, 2.747, 24.423], [7.416, 9.747, 24.42], [9.092, 9.658, 20.739], [5.084, 4.256, 20.335], [1.407, 7.92, 18.709], [2.492, 0.986, 22.599], [10.225, 6.244, 24.369], [9.137, 2.899, 20.76], [8.854, 2.75, 22.892], [3.609, 9.737, 22.898], [1.063, 9.691, 20.555], [7.826, 9.718, 19.119], [8.308, 9.97, 16.978], [10.268, 4.498, 22.407], [2.497, 7.984, 22.606], [7.741, 4.503, 22.612], [2.493, 4.485, 22.601], [1.271, 6.238, 20.578], [10.227, 2.746, 24.363], [6.272, 7.993, 24.005], [3.609, 2.737, 22.893], [6.732, 9.653, 14.814], [9.177, 8.153, 18.557], [5.011, 7.103, 12.805], [10.627, 5.03, 16.741], [1.26, 0.878, 18.749], [9.109, 6.493, 16.696], [10.701, 0.84, 15.705], [7.803, 0.823, 14.324], [4.833, 10.436, 16.98], [3.915, 8.141, 18.9], [5.42, 0.73, 15.486], [5.789, 8.912, 16.367], [4.879, 5.541, 15.924], [6.109, 0.24, 18.427], [9.849, 5.551, 13.504], [5.391, 4.994, 14.013], [8.833, 1.492, 16.162], [2.501, 7.857, 15.831], [4.212, 6.239, 20.666], [9.348, 8.396, 16.43], [3.796, 1.001, 18.599], [3.078, 9.654, 16.868], [1.085, 2.862, 20.233], [1.81, 5.942, 12.65]]}, "run_times": ["melt and quench of 2 cells with the learned potential PET-MAD, 64 runs (168 atoms): 4,223 to 6,777 s each on 4 vCPUs (AMD EPYC).", "r²SCAN relaxation, 127 runs (168 atoms): 143 to 1,041 s each on 16 vCPUs (AMD EPYC, Intel Xeon).", "HSE06 single point, 4 runs (168 atoms): 606 to 761 s each on 16 vCPUs (AMD EPYC, Intel Xeon)."]}